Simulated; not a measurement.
{"formula": "CaMgPd2In4", "space_group": "Amm2", "property": "optical response and colour of a metal", "method": {"name": "r²SCAN", "program": "dft", "known_error": "In our tests on 21 metals, its reflectance near 633 nm missed the measured one by 4 percentage points in the median, but by 19 to 28 in copper, TiN and AuAl₂, and in an earlier test by 38 in VN."}, "notes": ["The spectrum is that of independent particles, without local fields or spin–orbit coupling. The free electrons' damping isn't calculated, but taken as 0.1 eV. The transitions between bands are smeared by 0.1 eV, and their lifetimes, which would smooth peaks and dips, are left out.", "A reflectance is a flat surface's at normal incidence, and the colour is that of its mirror reflection in daylight. They and ε are means over polarisations. The film is free-standing and has that mean ε, and the sunlight is AM1.5G. The sphere is far smaller than the wavelength, and a value for a range is a mean over photon energy.", "The lowest plasmon is taken as the first energy at which ε₁ rises through zero with an ε₂ under 2, or under 5 if that zero is sharp. The strongest peak of energy loss can lie far higher. Over 8 eV ε₁ often grazes zero, so the plasmon can be many eV wide, and another zero could have counted. Its energy hasn't been tested against measurement."], "structure": {"cell": {"a": 7.899, "b": 4.381, "c": 10.043}, "sites": [["Ca", "2a", 0, 0, 0], ["Mg", "2b", 0.5, 0, 0.1331], ["Pd", "2a", 0, 0, 0.2852], ["Pd", "2b", 0.5, 0, 0.8522], ["In", "4c", 0.2035, 0, 0.7082], ["In", "4c", 0.3071, 0, 0.4218]], "relaxed_in": "r²SCAN", "starting_structure": "a calculated one from the Open Quantum Materials Database"}, "values": {"unscreened_plasma_energy_of_free_electrons_eV": 4.91, "least_unscreened_plasma_energy_over_polarisations_eV": 4.32, "polarisation_of_plasmon_and_onset": "along b", "lowest_plasmon_eV": 11.59, "interband_onset_eV": null, "reflectance_percent": {"450 nm": 57, "550 nm": 58, "633 nm": 60, "650 nm": 62}, "permittivity_at_633_nm": {"ε1": -6.9, "ε2": 17}, "interband_ε2": {"0.5 eV": 57, "0.75 eV": 49, "1 eV": 35, "1.25 eV": 30, "1.5 eV": 26, "2 eV": 17, "3 eV": 13, "5 eV": 4.3}, "plasmonic_quality_−ε1/ε2_at_633_nm": 0.4, "colour_CIELAB": {"L*": 81, "a*": 0, "b*": 1, "C*": 1}, "sunlight_absorbed_by_an_opaque_piece_percent": 34, "daylight_through_a_10_nm_film_percent": 25, "width_of_hyperbolic_range_eV": 0.0, "absorption_of_a_small_sphere_in_water_um2_per_um3": {"400 to 700 nm": 17, "700 to 1350 nm": 4.5}, "mean_interband_ε2_from_800_to_2500_nm": 38}, "ground_state": {"method": "r²SCAN", "program": "dft", "energy_above_hull_meV_per_atom": 36, "magnetic_order": "none"}, "notes_on_the_results": {"notes": ["The free electrons' plasma energy is 4.91 eV (4.8 along a, 5.5 along b and 4.3 along c). The plasmon is given for light polarised along b, where the crystal conducts best. That polarisation's ε₁ first rises through zero at 2.58 eV, but with an ε₂ of 13 that is too damped to count as a plasmon. The lowest zero that is sharp, or has little loss, is the plasmon at 11.59 eV.", "For light polarised along b, the ε₂ of the transitions between bands is already over 1 at 0.3 eV, the lowest energy that is looked at, so no onset is given. A clear window, in which it stays under 1 just above the plasmon, is looked for only where the plasmon lies under 5 eV.", "At 633 nm, depending on the polarisation, it reflects 59% along a, 58% along b and 63% along c, a contrast of 5 points.", "The absorption of a small sphere of it in water has no strong, clear peak between 0.5 and 5 eV, but rises to 124 μm² per μm³ by 5 eV. The sphere's plasmon needs ε₁ near −3.5 and a small ε₂.", "From 2.59 eV to 2.77 eV, ε₁ is negative for one polarisation and positive for another. But to count as hyperbolic it has to be larger in size than ε₂ in both, and no such range is 0.05 eV wide. Within that stretch it comes nearest at 2.68 eV, where ε is −6.4 + 12i along a, 0.44 + 14i along b and −9.1 + 13i along c."]}, "run_times": {"this_property": ["r²SCAN single point with independent-particle optics (8 atoms, 400 k-points, 200-point k-mesh for the optics, 121 bands, k·p interpolation between the k-points): 88 s on 4 vCPUs (AMD EPYC)."]}}